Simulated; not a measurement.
{"formula": "Ge2O3", "space_group": "R-3", "property": "dielectric response", "method": {"name": "r²SCAN perturbation theory for the field, and r²SCAN+rVV10 finite displacements for the vibrations, at 0 K", "program": "dft", "known_error": "In our tests against measurements, in r²SCAN, electronic permittivities of main-group and closed-shell compounds were typically 4% too high (65 crystals), and static ones under 20 were 4% off (85, mostly measured at room temperature)."}, "notes": ["The indices and the reflectance, at normal incidence, hold well below the gap and above the vibrations, and the polarisability is by Clausius and Mossotti's relation. A single permittivity is a mean over directions, and the single index and the reflectance follow from the mean electronic permittivity. The principal indices are listed lowest first, and the birefringence is their spread.", "Tensors have x along a and y in the plane of a and b, and a Born tensor is that of the atom at its site's listed position, with a row for each direction of the field. An element's sites are numbered in the structure's order.", "The listed frequencies are harmonic, at Γ and transverse, with each degenerate set given once. Stability away from Γ wasn't calculated.", "The remaining notes are on the crystal's structure and ground state.", "The gap in r²SCAN+rVV10 is typically 20 to 30% too narrow, by our tests."], "structure": {"cell": {"a": 4.837, "c": 19.571}, "sites": [["Ge", "6c", 0, 0, 0.1042], ["Ge", "6c", 0, 0, 0.3331], ["O", "18f", 0.0007, 0.3507, 0.053]], "relaxed_in": "r²SCAN+rVV10", "starting_structure": "a calculated one from the Open Quantum Materials Database"}, "values": {"static_permittivity": 10.0, "electronic_permittivity": 4.06, "ionic_permittivity": 5.98, "refractive_index": 2.01, "principal_refractive_indices": [1.951, 2.045, 2.045], "birefringence": 0.094, "reflectance_below_the_gap": 0.113, "electronic_polarisability_Å3_per_formula_unit": 7.96, "static_permittivity_tensor": [[11.5, 0, 0], [0, 11.5, 0], [0, 0, 7.18]], "electronic_permittivity_tensor": [[4.18, 0, 0], [0, 4.18, 0], [0, 0, 3.81]], "born_charges_e": [{"site": "Ge1", "mean": 2.62, "tensor": [[2.62, 0, 0], [0, 2.62, 0], [0, 0, 2.61]]}, {"site": "Ge2", "mean": 3.96, "tensor": [[4.38, 0.04, 0], [-0.04, 4.38, 0], [0, 0, 3.11]]}, {"site": "O", "mean": -2.19, "tensor": [[-2.11, 0.38, -0.58], [0.41, -2.56, 1.15], [-0.43, 0.84, -1.9]]}], "infrared_active_frequencies_cm-1": [211, 247, 347, 399, 470, 564, 587, 658], "permittivity_that_each_adds": [1.02, 0.43, 1.37, 0.01, 2.2, 0.27, 0.69, 0.0], "other_optical_frequencies_cm-1": [150, 178, 236, 266, 381, 434, 489, 593, 664, 719], "highest_polar_longitudinal_frequency_cm-1": 736}, "ground_state": {"method": "r²SCAN+rVV10", "program": "dft", "energy_above_hull_meV_per_atom": 105, "magnetic_order": "none"}, "notes_on_the_results": {"notes": ["Of the 5.98 that the ions add to the mean permittivity, 2.20 comes from the vibration at 470 cm⁻¹ (kinetic energy 90% O), 1.37 from that at 347 cm⁻¹ (79% O and 21% Ge) and 1.02 from that at 211 cm⁻¹ (88% Ge and 12% O). The polar vibrations' mean frequency, weighted by what each adds and taken over inverse squares, is 333 cm⁻¹.", "The lowest optical vibration's kinetic energy is 98% Ge, and the highest one's 97% O.", "The structure's symmetry forbids piezoelectricity."]}, "run_times": {"this_property": ["r²SCAN+rVV10 finite-difference Γ-point phonons with their ground state (10 atoms, 81 k-points): 23 s on 16 vCPUs (AMD EPYC).", "r²SCAN DFPT permittivity and Born charges with their ground state (10 atoms, 81 k-points, further k-points of its own for the field's response): 8 s on 16 vCPUs (AMD EPYC).", "Together these used 8.3 vCPU-minutes."]}}